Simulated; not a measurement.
{"material": "amorphous Ge₁₉Se₈₁", "family": "selector and phase-change alloys", "design": {"base": "Se", "second": "Ge", "second_percent": 19, "third": null, "third_percent": 0, "fourth": null, "fourth_percent": 0}, "nominal_atomic_percent": {"Ge": 19.0, "Se": 81.0}, "method": "A learned potential (a NEP) cooled 6 melts of about 100 atoms (starting temperature 1200 K) at 0.7 K/ps, under 0.3 GPa, and another, PET-MAD, annealed them. r²SCAN+rVV10 then relaxed each glass's atoms and volume at 0 K. The melts were cooled under a load, which was chosen to bring six trial glasses near their measured densities. So fast a quench leaves more disorder than a real glass has, and the composition may really crystallise or unmix. VASP then calculated the cells in r²SCAN+rVV10 at one k-point, without spin. A cell counts as relaxed if no force is over 0.15 eV/Å. A learned potential proposes how the ions follow a strain or a field, and directions in which it slides are pinned. That can leave one cell's modulus a fifth too high. The moduli are Voigt's averages, an upper bound. Neighbours are counted within 0.4 Å of the sum of their covalent radii but not across four-membered rings, and their means are over the atoms. The mean bond length averages each kind of bond's median. The formation energy is from the elements' crystals and molecules, whose runs had their own cutoff and k-meshes, with no correction. The electrons' responses are plain r²SCAN's. The spectrum is of independent electrons on a finer mesh, with the empty bands raised by HSE06's shift. Tauc's line is fitted where α is 100,000 to 400,000 per cm. The index is at 1550 nm, from that spectrum alone. The index leaves out the defects' absorption, below the Tauc gap or under 0.25 eV in r²SCAN. A nearly gapless cell's index can be a fifth from the others'.", "check_against_measurements": {"summary": "Against measurements on chalcogenide films and glasses, this method's mean error, and its root-mean-square error in a change, were: density 3% low and 4% (32 cases, and 1 with no value); Young's modulus 14% low and 20% (32 cases); index 7% high and 11% (18 cases); dielectric constant κ 4% high and 24% (8 cases, and 2 with no value); Tauc gap 22% low and 29% (27 cases). Over amorphous materials of all sorts, they were 1% high and 2% for 50 bond lengths, and 1% high and 13% for 53 coordination numbers. Between like materials the Tauc gap did no better than predicting no change. There were too few cases to judge dielectric constant κ. No formation energy or thermal conductivity was compared.", "properties": {"density": {"bar": "met", "least_change_taken_as_resolved": "10%"}, "Young's modulus": {"bar": "missed, with an error in a change of 20%, against a bar of 13% and 44% for predicting no change", "least_change_taken_as_resolved": "22%"}, "refractive index": {"bar": "missed, with an error in a change of 11%, against a bar of 3.5% and 22% for predicting no change", "least_change_taken_as_resolved": "13%"}, "mean bond length": {"bar": "missed, with an error in a change of 2.7% among films, against a bar of 2% and 22% for predicting no change", "least_change_taken_as_resolved": "4%"}, "mean coordination number": {"bar": "missed, with an error in a change of 13% (15% among films), against a bar of 10% and 69% for predicting no change", "least_change_taken_as_resolved": "17%"}}, "failed": {"Tauc gap, between like materials": "an error in a change of 29%, against a bar of 9% and 24% for predicting no change"}}, "remarks": ["Tauc's line is fitted to the cells' mean r²SCAN spectrum of independent electrons, raised by that much, where α is 100,000 to 400,000 cm⁻¹."], "density_g_per_cm3": {"mean": 4.173, "standard_error": 0.031, "cells": 6}, "youngs_modulus_gpa": {"mean": 12.316, "standard_error": 0.377, "cells": 6}, "refractive_index": {"mean": 2.485, "standard_error": 0.019, "cells": 4}, "static_dielectric_constant": {"mean": 7.709, "standard_error": 0.137, "cells": 4}, "tauc_gap_ev": {"mean": 1.736, "standard_error": 0.068, "cells": 4}, "mean_coordination": {"mean": 2.38, "standard_error": 0.0, "cells": 6}, "mean_bond_length_angstrom": {"mean": 2.375, "standard_error": 0.001, "cells": 6}, "formation_energy_ev_per_atom": {"mean": -0.086, "standard_error": 0.003, "cells": 6}, "reuss_lower_bound_on_youngs_modulus_gpa": 9.871, "neighbours": {"Ge": {"Se": {"number": 4.0, "median_distance_angstrom": 2.385}}, "Se": {"Ge": {"number": 0.938, "median_distance_angstrom": 2.385}, "Se": {"number": 1.062, "median_distance_angstrom": 2.358}}}, "spectrum": {"note": "Near and below the gap it includes the defect states that so fast a quench leaves.", "photon_energy_ev": [0.7, 1.2, 1.7, 2.2, 2.7, 3.2, 3.7, 4.2, 4.7], "epsilon_2": [0.0, 0.0, 0.02, 1.025, 3.312, 5.283, 6.628, 6.245, 5.643]}, "notes_on_the_results": {"remarks": ["HSE06's highest filled and lowest empty levels at Γ, which may be a defect's, lie 2.09, 2.05, 2.09, 1.86 eV apart in the cells. It puts the six levels on each side of the gap 0.65 eV further apart, on average, than r²SCAN does.", "The cells' own indices are 2.514, 2.460, 2.520, 2.443, and those cells' mean density is 4.173 g/cm³."]}, "run_times": ["melt and quench on a learned NEP in LAMMPS, and an anneal on PET-MAD-S 1.6, 6 runs (100 atoms): 662 to 1,177 s each on 4 vCPUs (AMD EPYC, Intel Xeon).", "r²SCAN+rVV10 relaxation in VASP, 6 runs (100 atoms): 343 to 1,573 s each on 16 vCPUs (AMD EPYC, Intel Xeon).", "r²SCAN response to a field in VASP, 4 runs (100 atoms): 1,077 to 2,618 s each on 16 vCPUs (AMD EPYC, Intel Xeon).", "r²SCAN+rVV10 force constants in VASP, 4 runs (100 atoms): 422 to 824 s each on 16 vCPUs (AMD EPYC, Intel Xeon).", "r²SCAN+rVV10 elastic constants in VASP, 6 runs (100 atoms): 700 to 1,347 s each on 16 vCPUs (AMD EPYC, Intel Xeon).", "HSE06 levels in VASP, 4 runs (100 atoms): 149 to 388 s each on 16 vCPUs (AMD EPYC, Intel Xeon).", "r²SCAN optical spectrum in VASP, 4 runs (100 atoms): 370 to 726 s each on 16 vCPUs (AMD EPYC, Intel Xeon)."]}